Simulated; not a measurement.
{"formula": "GdNiGe3", "space_group": "Cmmm", "property": "orbital make-up of the electronic states", "method": {"name": "r²SCAN, with Löwdin's projections of the states", "program": "our DFT code", "known_error": "In our tests on 61 crystals, our DFT code and VASP agreed within 0.05 eV on a centre and 1 point on a share nine times in ten, but another choice of orbitals often changes a share by 10 to 60% of itself, and typically moves a centre by 0.1 eV, or by 0.3 for an early metal's d and 0.7 for a metal's p."}, "notes": ["Our DFT code projects the states on free atoms' orbitals, made orthogonal by Löwdin's method, and our own script averages over energy, so counts and shares are approximate.", "A shell's centre is the mean energy of the middle 80% of its filled states, over all its element's atoms, and its marks are the means around their 10% and 90% points. Its count includes its share of the bonds, so a formally empty shell has one too.", "r²SCAN puts Gd's filled 4f states about 3 eV too high, and its empty ones too low.", "Energies are from the Fermi level, and states are counted down to −12 eV, or −17 for Gd 5d, Ge 4s and Ge 4p. A shell may have gaps between its marks, so its centre is a mean and needn't be a level. Weight in a distant band can pull a mark far out, and the centre too.", "Densities of states are of both spins, and are converged to about 5%, except beside narrow peaks and in dips. Those at the Fermi level are averaged over about 0.1 eV, so beside a steep edge they take in its tail.", "The rest of the states lies in shells that aren't named, such as most elements' outer s, or in no orbital, as between the atoms. Most metals' empty p shells aren't projected on, so their neighbours' counts and shares take in part of that weight.", "The d shell of Gd is wide enough to take in part of the neighbours' states, so its weight in the filled states and at the Fermi level can be too high.", "These states are calculated without spin–orbit coupling, which would split Gd 4f.", "The remaining notes are on the crystal's structure and ground state.", "r²SCAN can choose the wrong magnetic order in a metal."], "structure": {"cell": {"a": 4.088, "b": 21.544, "c": 4.104}, "sites": [["Gd", "4i", 0, 0.1685, 0], ["Ni", "4j", 0, 0.3904, 0.5], ["Ge", "4i", 0, 0.4429, 0], ["Ge", "4j", 0, 0.0572, 0.5], ["Ge", "4j", 0, 0.2838, 0.5]], "relaxed_in": "r²SCAN", "starting_structure": "a calculated one from the Materials Project"}, "values": {"filled_shells": {"Gd 5d": {"electrons_per_atom": 2.3, "centre_eV": -2.9, "lower_mark_eV": -8.8, "upper_mark_eV": -0.5}, "Gd 4f": {"electrons_per_atom": 7.1, "centre_eV": -5.43, "lower_mark_eV": -5.5, "upper_mark_eV": -5.4}, "Ni 3d": {"electrons_per_atom": 8.9, "centre_eV": -2.51, "lower_mark_eV": -3.9, "upper_mark_eV": -1.2}, "Ge 4s": {"electrons_per_atom": 1.4, "centre_eV": -9.09, "lower_mark_eV": -11.6, "upper_mark_eV": -4.5}, "Ge 4p": {"electrons_per_atom": 2.8, "centre_eV": -3.64, "lower_mark_eV": -8.3, "upper_mark_eV": -1.1}}, "states_at_the_fermi_level_per_eV_per_atom": 0.24, "mean_states_per_eV_per_atom_in_ranges_from_the_fermi_level": {"−1.5 to 0 eV": 0.49, "−0.3 to 0 eV": 0.27, "0 to 0.3 eV": 0.22, "0 to 1.5 eV": 0.43}, "shares_at_the_fermi_level_percent": {"Ge 4p": 36, "Gd 5d": 30, "Ni 3d": 23, "Ge 4s": 5, "Gd 4f": 3, "the rest": 3}, "states_at_the_fermi_level_per_eV_per_atom_of_its_element": {"Gd 5d": 0.36, "Gd 4f": 0.033, "Ni 3d": 0.27, "Ge 4s": 0.02, "Ge 4p": 0.14}}, "ground_state": {"method": "r²SCAN", "program": "our DFT code", "energy_above_hull_meV_per_atom": 0, "magnetic_order": "antiferromagnetic"}, "notes_on_the_results": {"notes": ["Within 1.5 eV of the Fermi level the density of states, per eV and atom and averaged over about 0.1 eV, is highest (1.83) at the upper end of that range. Within 1.5 eV of the Fermi level it is lowest (0.22) at +0.15 eV."]}, "run_times": {"this_property": ["Our DFT code, r²SCAN single point with density of states (10 atoms, 9×9×9 k-mesh, 16×16×16 k-mesh for the density of states, spin-polarised): 4.1 min on 16 vCPUs (AMD EPYC)."]}}